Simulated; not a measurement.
{"material": "amorphous InGaZnO₄", "defect": "Cr in place of In", "method": "These results are calculated by density functional theory, in the hybrid HSE06 unless a key names another functional. The film is modelled by 6 periodic cells, with no surface, which were chosen from 8 for a low energy and a wide gap. First the learned potential PET-MAD-S 1.6 quenched them from the melt at about 60 K/ps, with springs to keep hot anions from pairing. r²SCAN then aged each by keeping whichever of over 100 local disturbances lowered it, and r²SCAN+rVV10 relaxed it to zero stress. Plain r²SCAN then relaxed its atoms once more. Each site is a random In atom of a cell. The film only relaxes about the defect, and isn't melted or annealed with it, so an impurity that was there during growth may be bonded otherwise. Our plane-wave PAW DFT code relaxed each charge at fixed volume and spin, first in r²SCAN (500 eV) from distorted starts and from the neighbouring charges' structures, and then in HSE06 (450 eV) from the best of those, and at some sites also from the bond that two holes make in the cell with nothing added, at the k-point (¼, ¼, ¼), with Γ too for the band edges. Spin–orbit coupling and zero-point motion are left out. Charged cells have Kumagai and Oba's correction, and vertical levels that of Gake et al., both in our own code, with the film's dielectric constants from perturbation theory in r²SCAN, at Γ in one to three of its cells. A carrier that is trapped away from the defect gets a point charge of its own, even in a neutral cell. Where such a neutral has one pair and no spin, the defect's point charge is shifted by the dipole of the ions' moves. With a distant carrier the correction is rough, and can be off by more than the error stated below.", "known_error": "In our tests, mostly on vacancies, H and main-group guests in oxides and nitrides, a site's thermodynamic level in HSE06 moved by 0.05 eV in VASP at the same structures (root mean square), by 0.2 in a cell four times as large, and by 0.2 with 60% more starts, which moved a mean of six sites by 0.1. Most hardly moved, and a few by 1 eV or more. Those starts moved HSE06's vertical levels by 0.4 eV, and formation energies in both HSE06 and r²SCAN by 0.2, apart from two sites in Si₃N₄. Where we compared them, HSE06's gaps of such cells lay from about 1.5 eV under measured ones (SiO₂ and AlN) to about 1 over (Nb₂O₅), so whether a level near an edge is in a real film's gap isn't settled.", "check_against_measurements": "In HSE06, eleven vertical levels in amorphous oxides were 0.9 eV from measured absorption, photoemission and detrapping energies (root mean square), which misses our bar of 0.6, though an absorption also has the attraction that these leave out. The error in a change was 1.2 eV, against 2.1 for predicting none. HSE06's thermodynamic levels in two silicate glasses failed against redox potentials in melts: under 80% of pairs were in order, and changes were worse than predicting none. A melt compensates each charge and these cells don't, and the errors follow the defect's charge, by about 1 eV for each unit.", "definitions": "A level is the Fermi level at which two relaxed charges are equal in energy, whatever barrier lies between them. A vertical level keeps the atoms of its first charge, and has no attraction between electron and hole. Each method's edges are its own highest filled and lowest empty levels of the same cell with nothing added. They can be tail states, and they and the film's own traps can lie on the miscoordinated atoms that a fast quench leaves. U is the level at which a charge gains an electron less that at which it loses one. It is given only at sites where every carrier is on or beside the defect, and the spin on the Cr changes in both steps with no bond between anions made or broken, so its mean needn't be the difference of the mean levels. A carrier counts as spread if under about half of it lies in a sphere of 15 atoms' volume. So small a cell can't hold a shallow, hydrogen-like state. A state with no unpaired electron is spin-restricted. Some vertical levels' final states were also tried with two unpaired electrons, of parallel or opposed spins, and the lowest that is on or beside the defect counts. Each method has its own state of each charge, which is the lowest that it found before any correction, except that one with a spread carrier has to be 0.7 eV lower to count, and one with a carrier trapped elsewhere 0.5 eV. Charges that weren't tried can be lower, as the film itself can trap further carriers. A bond is any contact within 0.45 Å of the covalent radii's sum that no third atom bridges at over 80°. But two cations, or two anions, that have two N or O neighbours in common count as bonded only if they share a filled orbital near the gap. Formation energies have the Fermi level at the method's own valence edge, and exchange atoms with bcc Cr and tetragonal In. They leave out what the glass itself gained, where undoing the defect shows a gain. If the Cr held all the change, its formal valence would be the charge plus 3. An atom's spin or share is that in its Voronoi cell. Where a state lists contacts between the film's cations, two that have an N or O neighbour in common appear only if they share a filled orbital near the gap. A real bond can be missing from that list.", "charges_tried": ["+3", "+2", "+1", "0", "−1"], "site": "3 of 6", "place_angstrom": [1.55, 6.71, 3.29], "bonds_of_the_In_that_was_there_in_r2scan": "O at 2.12, O at 2.14, O at 2.18, O at 2.21, O at 2.22, O at 2.38 Å", "the_host_cells_atoms_by_number_of_bonds_in_r2scan": {"Ga": {"4": 9, "5": 6}, "In": {"5": 5, "6": 10}, "O": {"3": 24, "4": 36}, "Zn": {"4": 10, "5": 5}}, "structure_before_relaxing_made_from_the_r2scan_host": {"lattice_angstrom": [[11.193, -0.262, -0.136], [-0.263, 10.803, -0.078], [-0.131, -0.079, 10.673]], "positions_angstrom": {"Ga1": [0.13, 7.38, 0.63], "Ga2": [2.57, 9.74, 6.59], "Ga3": [3.86, 1.04, 4.49], "Ga4": [5.54, 6.13, 0.78], "Ga5": [6.96, 1.76, 7.5], "Ga6": [9.32, 9.32, 11.38], "Ga7": [7.17, 3.53, 2.09], "Ga8": [4.3, 9.15, 3.38], "Ga9": [9.48, 0.46, 6.67], "Ga10": [1.56, 3.1, 3.45], "Ga11": [9.74, 8.74, 3.86], "Ga12": [3.21, 8.13, 0.65], "Ga13": [6.94, 7.1, 3.56], "Ga14": [5.36, 2.3, 10.32], "Ga15": [8.97, 8.47, 6.85], "In16": [2.09, 1.77, 6.79], "In17": [7.76, 2.2, 4.61], "In18": [4.68, 3.79, 7.03], "In19": [4.29, 6.9, 5.77], "In20": [10.52, 3.91, 1.05], "In21": [4.56, 4.21, 3.6], "In22": [0.8, 10.43, 9.0], "In23": [10.08, 5.67, 8.34], "In24": [3.47, 1.12, 1.37], "In25": [7.38, 5.16, 6.05], "In26": [1.71, 4.87, 6.41], "In27": [4.36, 10.01, 8.98], "In28": [6.05, 9.75, 5.97], "In29": [10.47, 2.58, 8.89], "O30": [6.67, 5.79, 10.16], "O31": [5.87, 8.57, 9.52], "O32": [6.16, 5.68, 4.44], "O33": [0.9, 1.2, 2.87], "O34": [2.98, 0.22, 8.07], "O35": [9.38, 7.53, 10.98], "O36": [10.04, 7.03, 6.79], "O37": [8.85, 4.21, 4.88], "O38": [2.71, 8.86, 9.72], "O39": [5.22, -0.16, 4.45], "O40": [5.42, 5.82, 7.2], "O41": [2.51, 4.77, 2.8], "O42": [8.6, 4.72, 1.95], "O43": [3.66, 4.84, 5.39], "O44": [9.15, 9.92, 8.02], "O45": [8.77, 7.16, 3.83], "O46": [5.62, 4.69, 1.85], "O47": [3.22, 7.77, 4.12], "O48": [0.42, 6.83, 9.6], "O49": [-0.2, 3.56, 3.12], "O50": [3.35, 2.34, 3.22], "O51": [8.77, 1.85, 7.92], "O52": [-0.13, 6.12, 1.99], "O53": [9.45, 4.27, 9.84], "O54": [0.45, 5.91, 4.91], "O55": [8.03, 5.49, 7.95], "O56": [7.86, 10.2, 0.2], "O57": [9.86, 1.55, 5.19], "O58": [4.2, 8.91, 6.79], "O59": [9.37, 9.59, 5.44], "O60": [5.9, 2.95, 8.68], "O61": [3.92, 3.08, 0.32], "O62": [7.15, 2.77, 0.35], "O63": [11.04, 4.04, 7.35], "O64": [5.83, 8.32, 4.36], "O65": [7.58, 0.6, 5.98], "O66": [0.3, 1.29, 7.91], "O67": [6.65, 3.17, 6.26], "O68": [9.58, 9.92, 2.47], "O69": [3.78, 6.37, 0.36], "O70": [10.19, 1.86, 0.18], "O71": [6.25, 0.13, 8.1], "O72": [2.97, 10.47, 2.74], "O73": [1.63, 8.0, 1.54], "O74": [8.46, 1.89, 2.61], "O75": [1.28, 3.08, 5.32], "O76": [-0.26, 9.97, 10.75], "O77": [1.03, 9.05, 7.35], "O78": [1.89, 1.07, 10.51], "O79": [2.33, 6.77, 6.89], "O80": [4.07, 2.02, 6.03], "O81": [2.71, 3.54, 7.93], "O82": [0.37, 8.59, 4.12], "O83": [4.63, 8.82, 1.57], "O84": [7.16, 8.22, 7.02], "O85": [6.14, 2.79, 3.45], "O86": [6.78, 7.31, 1.72], "O87": [5.08, 0.62, 0.07], "O88": [1.14, 3.99, 0.0], "O89": [2.34, 0.1, 5.33], "Zn90": [9.83, 5.36, 3.58], "Zn91": [2.28, 2.82, 9.67], "Zn92": [7.39, 9.79, 8.87], "Zn93": [10.49, 3.36, 5.53], "Zn94": [0.44, 1.03, 1.0], "Zn95": [2.74, 4.76, 0.84], "Zn96": [8.29, 6.26, 0.84], "Zn97": [6.44, 6.92, 8.48], "Zn98": [6.34, 9.05, 0.74], "Zn99": [7.48, 4.16, 9.4], "Zn100": [1.2, 10.24, 3.52], "Zn101": [8.39, 1.27, 0.77], "Zn102": [10.22, 1.29, 3.25], "Zn103": [0.48, 7.66, 5.94], "Zn104": [1.86, 7.53, 8.55], "Cr105": [1.55, 6.71, 3.29]}}, "gap_in_hse06_ev": 2.7, "gap_in_r2scan_ev": 1.5, "levels": [{"charges": "+3/+2", "above_valence_edge_in_hse06_ev": 0.29, "below_conduction_edge_in_hse06_ev": 2.41, "above_valence_edge_in_r2scan_ev": -0.05}, {"charges": "+2/+1", "above_valence_edge_in_hse06_ev": 0.79, "below_conduction_edge_in_hse06_ev": 1.91, "above_valence_edge_in_r2scan_ev": 0.36}, {"charges": "+1/0", "above_valence_edge_in_hse06_ev": 1.44, "below_conduction_edge_in_hse06_ev": 1.26, "above_valence_edge_in_r2scan_ev": 0.93}, {"charges": "0/−1", "above_valence_edge_in_hse06_ev": 3.76, "below_conduction_edge_in_hse06_ev": -1.06, "notes_on_hse06": ["Here it lies above the conduction edge, so charge −1 is at best metastable."]}], "vertical_levels": [{"from_charge": "+3", "to_charge": "+2", "above_valence_edge_in_hse06_ev": 1.52, "below_conduction_edge_in_hse06_ev": 1.18}, {"from_charge": "+2", "to_charge": "+3", "above_valence_edge_in_hse06_ev": -0.82, "below_conduction_edge_in_hse06_ev": 3.52, "notes_on_hse06": ["Here it lies within the valence band."]}, {"from_charge": "+2", "to_charge": "+1", "above_valence_edge_in_hse06_ev": 2.16, "below_conduction_edge_in_hse06_ev": 0.54}, {"from_charge": "+1", "to_charge": "+2", "above_valence_edge_in_hse06_ev": -0.43, "below_conduction_edge_in_hse06_ev": 3.13, "notes_on_hse06": ["Here it lies within the valence band."]}, {"from_charge": "+1", "to_charge": "0", "above_valence_edge_in_hse06_ev": 2.85, "below_conduction_edge_in_hse06_ev": -0.15, "notes_on_hse06": ["Here it lies within the conduction band."]}, {"from_charge": "0", "to_charge": "+1", "above_valence_edge_in_hse06_ev": -0.02, "below_conduction_edge_in_hse06_ev": 2.72, "notes_on_hse06": ["Here it lies within the valence band."]}, {"from_charge": "−1", "to_charge": "0", "above_valence_edge_in_hse06_ev": 2.28, "below_conduction_edge_in_hse06_ev": 0.42}], "u_by_charge_in_hse06_ev": {"+2": 0.5, "+1": 0.65, "0": 2.32}, "states_in_hse06": [{"charge": "+3", "unpaired_electrons": 0, "lowest_of_the_charges_tried_at_fermi_levels": "below 0.29 eV", "formation_energy_in_r2scan_ev": -2.03, "correction_included_in_hse06_ev": 0.83, "bonds_of_the_added_Cr": "O at 1.60, O at 1.62, O at 1.78, O at 1.85, O at 2.04, O at 2.48 Å", "other_minima": [{"uncorrected_energy_over_this_in_hse06_ev": 0.43, "unpaired_electrons": 2, "carriers": "some trapped elsewhere in the film"}], "unpaired_electrons_tried_in_either_method": [0, 2], "starts": {"HSE06": 2, "r²SCAN": 15}, "largest_force_ev_per_angstrom": 0.042, "relaxed_positions_of_atoms_that_moved_over_0.15_angstrom": {"Ga1": [0.19, 7.72, 0.64], "Ga9": [9.23, 0.3, 6.52], "Ga10": [1.3, 2.81, 3.6], "Ga11": [9.68, 8.57, 3.84], "In20": [10.53, 3.76, 1.0], "In21": [4.68, 4.13, 3.72], "In22": [0.99, 10.43, 9.16], "In24": [3.57, 1.28, 1.41], "O32": [6.3, 5.48, 4.4], "O33": [0.66, 1.13, 3.0], "O34": [3.14, 0.28, 8.12], "O39": [5.14, -0.26, 4.53], "O41": [2.5, 5.61, 2.59], "O45": [8.69, 7.02, 3.82], "O47": [2.9, 7.83, 3.94], "O49": [-0.03, 3.92, 3.07], "O50": [3.16, 2.55, 3.21], "O51": [8.77, 1.78, 7.78], "O52": [0.06, 6.56, 2.27], "O54": [0.98, 6.14, 4.57], "O59": [9.13, 9.46, 5.35], "O64": [5.56, 8.08, 4.41], "O65": [7.44, 0.58, 5.88], "O66": [0.69, 1.5, 8.32], "O68": [9.44, 9.77, 2.47], "O72": [2.97, 10.69, 2.84], "O73": [1.73, 8.11, 1.66], "O76": [-0.21, 9.77, 10.84], "O77": [1.1, 9.15, 7.45], "O78": [1.92, 1.0, 10.73], "O79": [2.18, 6.78, 6.86], "O80": [4.07, 2.16, 5.89], "O85": [6.09, 2.65, 3.34], "Zn90": [9.71, 5.22, 3.47], "Zn91": [2.13, 2.72, 9.66], "Zn93": [10.4, 3.19, 5.71], "Zn95": [2.77, 4.87, 0.6], "Zn102": [9.93, 0.81, 3.32], "Zn103": [0.57, 7.84, 5.99]}}, {"charge": "+2", "unpaired_electrons": 1, "carriers": "on or beside the defect", "lowest_of_the_charges_tried_at_fermi_levels": "above 0.29 eV and below 0.79 eV", "formation_energy_in_r2scan_ev": -2.08, "correction_included_in_hse06_ev": 0.32, "bonds_of_the_added_Cr": "O at 1.59, O at 1.80, O at 1.86, O at 1.96, O at 1.98, O at 2.44 Å", "atoms_with_most_spin": [{"atom": "Cr105", "spin": 1.11}, {"atom": "O41", "spin": -0.15, "from_the_added_atom_angstrom": 1.6, "bonds": "Cr at 1.59, Zn at 2.19 Å"}], "other_minima": [{"uncorrected_energy_over_this_in_hse06_ev": 0.66, "unpaired_electrons": 3, "carriers": "some trapped elsewhere in the film"}], "unpaired_electrons_tried_in_either_method": [1, 3], "starts": {"HSE06": 2, "r²SCAN": 17}, "largest_force_ev_per_angstrom": 0.017, "relaxed_positions_of_atoms_that_moved_over_0.15_angstrom": {"Ga1": [0.15, 7.58, 0.68], "Ga9": [9.24, 0.32, 6.52], "Ga10": [1.32, 2.75, 3.58], "Ga11": [9.68, 8.58, 3.84], "In21": [4.7, 4.13, 3.7], "In22": [0.95, 10.43, 9.13], "In24": [3.56, 1.25, 1.39], "O32": [6.31, 5.47, 4.37], "O33": [0.67, 1.08, 2.97], "O39": [5.14, -0.27, 4.54], "O41": [2.5, 5.6, 2.66], "O47": [2.92, 7.84, 4.11], "O49": [-0.04, 3.79, 3.05], "O50": [3.18, 2.53, 3.2], "O51": [8.76, 1.82, 7.77], "O52": [-0.02, 6.42, 2.22], "O54": [0.77, 6.09, 4.64], "O59": [9.17, 9.48, 5.36], "O64": [5.62, 8.1, 4.45], "O65": [7.44, 0.59, 5.88], "O66": [0.66, 1.5, 8.29], "O68": [9.39, 9.78, 2.47], "O72": [2.98, 10.66, 2.83], "O73": [1.69, 8.04, 1.68], "O76": [-0.22, 9.82, 10.82], "O78": [1.91, 1.02, 10.69], "O80": [4.08, 2.14, 5.89], "O85": [6.11, 2.66, 3.33], "Zn91": [2.14, 2.74, 9.64], "Zn93": [10.4, 3.19, 5.69], "Zn95": [2.8, 4.85, 0.61], "Zn102": [9.95, 0.82, 3.29]}}, {"charge": "+1", "unpaired_electrons": 2, "carriers": "on or beside the defect", "lowest_of_the_charges_tried_at_fermi_levels": "above 0.79 eV and below 1.44 eV", "formation_energy_in_r2scan_ev": -1.72, "correction_included_in_hse06_ev": 0.05, "bonds_of_the_added_Cr": "O at 1.74, O at 1.81, O at 1.98, O at 2.02, O at 2.03, O at 2.36 Å", "atoms_with_most_spin": [{"atom": "Cr105", "spin": 2.0}], "unpaired_electrons_tried_in_either_method": [0, 2], "starts": {"HSE06": 1, "r²SCAN": 13}, "largest_force_ev_per_angstrom": 0.027, "relaxed_positions_of_atoms_that_moved_over_0.15_angstrom": {"Ga9": [9.28, 0.34, 6.56], "Ga10": [1.32, 2.71, 3.61], "Ga11": [9.7, 8.59, 3.84], "In22": [0.92, 10.44, 9.11], "O32": [6.23, 5.55, 4.39], "O33": [0.7, 1.03, 2.97], "O41": [2.71, 5.49, 2.71], "O47": [3.03, 7.81, 4.16], "O50": [3.16, 2.49, 3.23], "O52": [0.02, 6.12, 2.1], "O54": [0.74, 6.02, 4.66], "O59": [9.25, 9.49, 5.37], "O64": [5.7, 8.18, 4.44], "O66": [0.53, 1.41, 8.18], "O68": [9.42, 9.8, 2.49], "O69": [3.83, 6.44, 0.22], "O72": [2.99, 10.63, 2.82], "O73": [1.67, 7.96, 1.69], "O75": [1.19, 3.01, 5.43], "Zn93": [10.39, 3.2, 5.66], "Zn102": [9.96, 0.89, 3.28]}}, {"charge": "0", "unpaired_electrons": 3, "carriers": "on or beside the defect", "lowest_of_the_charges_tried_at_fermi_levels": "above 1.44 eV", "formation_energy_in_r2scan_ev": -0.79, "bonds_of_the_added_Cr": "O at 1.95, O at 2.03, O at 2.03, O at 2.06, O at 2.14, O at 2.16 Å", "atoms_with_most_spin": [{"atom": "Cr105", "spin": 2.87}], "unpaired_electrons_tried_in_either_method": [1, 3], "starts": {"HSE06": 2, "r²SCAN": 11}, "largest_force_ev_per_angstrom": 0.022, "relaxed_positions_of_atoms_that_moved_over_0.15_angstrom": {"Ga9": [9.36, 0.39, 6.59], "Ga10": [1.57, 3.25, 3.48], "O41": [2.46, 4.95, 2.87], "O47": [3.08, 7.73, 4.11], "O54": [0.59, 5.95, 4.82], "O64": [5.72, 8.22, 4.42], "O66": [0.4, 1.36, 8.0]}}, {"charge": "−1", "unpaired_electrons": 4, "carriers": "on or beside the defect", "correction_included_in_hse06_ev": 0.2, "bonds_of_the_added_Cr": "O at 2.05, O at 2.06, O at 2.10, O at 2.12 Å", "atoms_with_most_spin": [{"atom": "Cr105", "spin": 3.7}], "other_minima": [{"uncorrected_energy_over_this_in_hse06_ev": -0.23, "unpaired_electrons": 4, "carriers": "some away from the defect"}, {"uncorrected_energy_over_this_in_hse06_ev": -0.22, "unpaired_electrons": 2, "carriers": "some away from the defect"}], "unpaired_electrons_tried_in_either_method": [0, 2, 4], "starts": {"HSE06": 4, "r²SCAN": 14}, "largest_force_ev_per_angstrom": 0.013, "relaxed_positions_of_atoms_that_moved_over_0.15_angstrom": {"Ga9": [9.27, 0.42, 6.58], "O41": [2.54, 4.58, 2.78], "O59": [9.05, 9.57, 5.37], "O65": [7.44, 0.65, 5.94], "O66": [0.49, 1.41, 8.09], "O72": [2.91, 10.35, 2.65], "O82": [0.26, 8.78, 4.24]}}]}